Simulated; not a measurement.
{"material": "NiSi on N-terminated diamond(111)", "family": "contacts to diamond", "design": {"semiconductor": "diamond", "face": "(111)", "contact": "NiSi", "termination": "N"}, "name": "NiSi on N-terminated diamond(111)", "semiconductor": "diamond", "semiconductor_face": "(111)", "contact": "NiSi", "contact_structure": "MnP type", "contact_space_group": "Pnma", "spin": "none, so any magnetic order is left out", "terminating_element": "N", "segregated_element": null, "method": "Periodic cells of alternating semiconductor and contact, each with two interfaces and its own orientation of the contact, which takes the strain. The learned potential PET-MAD chose each cell's endings and arrangement. Our DFT code then relaxed all but the semiconductor's middle in r²SCAN (PAW, 480 eV). A barrier joins r²SCAN's Fermi level to the bulk's HSE06 band edges through the electrostatic potential in that middle, with spin–orbit coupling in the valence edge. It and the interface energy are means of the cell's two interfaces. The interface energy is against the bulk semiconductor and the strained contact, whose strain energy is the learned potential's, at the chemical potentials given, which are in the middle of any range that is left free, and against the pure element for any added atoms. That with no reservoir has each cell at the potentials that favour it least, of those that the two crystals allow. A relaxation has settled once its forces are under 0.12 eV/Å and the next step promises under 0.03 eV, or once they are under 0.35 eV/Å and two steps have gained under 0.03 eV.", "check_against_measurements": {"summary": "This method failed its comparison with measurements on such contacts. Against published hole barriers of 38 contacts on bare or terminated diamond, it was 0.62 eV off (root mean square), and 0.31 eV too high on average. The difference between two contacts or terminations was 0.66 eV off, which ties with the 0.67 eV of predicting none. Compounds and interface energies are unchecked. That comparison came before terminated faces were made to keep their order, and a rerun of most of those cases was no better. The calculated gap is 5.30 eV, against a measured 5.47 (as quoted by Baumann and Nemanich, Journal of Applied Physics 83, 2072, 1998). So these values are this method's, and aren't known to be a real contact's.", "properties": {}}, "notes": ["with one cell, the barrier is that of the arrangement found, and another search could give a different one", "every interface is clean and at 0 K; the search lets the outer 3 to 4 Å of each crystal mix, which for a reactive metal can take up most or all of the contact, as that may be only 11 Å thick", "the search is short and can miss the lowest arrangement, and the barriers have no image lowering or band bending", "the k-mesh is shifted to leave out the zone's centre, so states at a band's very edge aren't sampled; a negative barrier means that the Fermi level lies in the band, and its size is rough", "VASP supplied the band edges' small steps from the k-mesh to the true extrema, and the spin–orbit shift", "each face has one terminating atom for each of its outer atoms, and the search favoured arrangements that keep that layer on it under the contact"], "caution": "Some of these results are doubtful; see the notes after them.", "electron_barrier_eV": 0.82, "hole_barrier_eV": 4.47, "hse06_band_gap_eV": 5.3, "interface_energy_J_per_m2": 5.22, "interface_energy_with_no_reservoir_J_per_m2": 5.61, "values_are": "means over the cells", "cells_without_a_result": 0, "barrier_standard_error_eV": 0.32, "barrier_standard_error_is": "from the difference between a cell's two interfaces", "chemical_potentials_against_the_elements_eV": {"C": 0.0, "Ni": -0.48, "Si": -0.48}, "cells": [{"contact_face": "(100)", "contact_strains_percent": [3.6, -0.5], "area_angstrom2": 38.4, "formula": "C112N14Ni24Si20", "electron_barrier_eV": 0.82, "hole_barrier_eV": 4.47, "interface_energy_J_per_m2": 5.22, "rough_electron_barriers_at_the_semiconductors_upper_and_lower_faces_from_the_field_in_its_middle_eV": [0.51, 1.14], "k_mesh": [6, 6, 1], "largest_force_eV_per_angstrom": 0.393, "relaxation_settled": false, "thickest_mixed_layer_angstrom": 0.0, "contact_atoms": 44, "contact_atoms_over_3.6_angstrom_from_the_semiconductors": 40, "structure_from_the_learned_potential": {"lattice_angstrom": [[-1.259, 6.541, 0.0], [-5.035, -4.361, 0.0], [-2.096, -3.115, 33.617]], "species": ["Ni", "Ni", "Ni", "Ni", "Si", "Ni", "Si", "Si", "Si", "Ni", "Ni", "Ni", "N", "N", "N", "N", "N", "N", "N", "C", "C", "C", "C", "C", "C", "C", "C", "C", "C", "C", "C", "C", "C", "C", "C", "C", "C", "C", "C", "C", "C", "C", "C", "C", "C", "C", "C", "C", "C", "C", "C", "C", "C", "C", "C", "C", "C", "C", "C", "C", "C", "C", "C", "C", "C", "C", "C", "C", "C", "C", "C", "C", "C", "C", "C", "C", "C", "C", "C", "C", "C", "C", "C", "C", "C", "C", "C", "C", "C", "C", "C", "C", "C", "C", "C", "C", "C", "C", "C", "C", "C", "C", "C", "C", "C", "C", "C", "C", "C", "C", "C", "C", "C", "C", "C", "C", "C", "C", "C", "C", "C", "C", "C", "C", "C", "C", "C", "C", "C", "C", "C", "N", "N", "N", "N", "N", "N", "N", "Ni", "Ni", "Ni", "Ni", "Si", "Si", "Si", "Si", "Ni", "Ni", "Ni", "Ni", "Si", "Si", "Si", "Si", "Ni", "Ni", "Ni", "Ni", "Si", "Si", "Si", "Si", "Ni", "Ni", "Ni", "Ni", "Si", "Si", "Si", "Si"], "cartesian_positions_angstrom": [[-2.521, -0.42, -13.113], [-4.802, -2.39, -13.022], [-3.554, 3.48, -13.045], [-5.838, 1.471, -12.965], [-4.624, -0.347, -12.002], [-3.304, 1.419, -11.554], [-1.117, 0.454, -11.509], [-4.971, 3.032, -11.198], [-2.227, 3.474, -11.263], [-2.572, -1.403, -10.842], [-1.014, 5.261, -10.603], [-5.3, -1.885, -10.585], [-2.523, -1.444, -8.515], [-1.234, 5.1, -8.506], [-5.058, -1.479, -8.5], [-3.763, 0.734, -8.445], [-2.526, 2.916, -8.432], [-5.026, 2.905, -8.417], [-1.247, 0.734, -8.434], [-1.254, -0.706, -7.966], [-3.776, -0.713, -7.972], [-1.268, 3.624, -7.954], [-3.779, 3.632, -7.942], [-5.008, 1.462, -7.933], [-2.507, 1.457, -7.938], [-5.029, -2.922, -7.924], [-1.252, -0.73, -6.423], [-3.774, -0.732, -6.427], [-1.247, 3.638, -6.418], [-5.033, 1.455, -6.408], [-3.77, 3.647, -6.414], [-2.513, 1.46, -6.413], [-5.03, -2.903, -6.404], [-1.255, 6.543, -5.904], [-2.512, 0.002, -5.914], [-2.508, 4.364, -5.907], [-3.773, 2.185, -5.906], [-3.772, -2.178, -5.901], [-1.253, 2.184, -5.902], [-5.03, 0.003, -5.91], [-6.292, 2.18, -4.363], [-3.774, 2.184, -4.364], [-2.513, 4.364, -4.362], [-3.775, -2.175, -4.36], [-1.259, 2.182, -4.359], [-2.517, -0.002, -4.369], [-5.033, -0.001, -4.367], [-5.036, -1.451, -3.852], [-1.255, 5.088, -3.854], [-3.774, 0.726, -3.859], [-5.033, 2.909, -3.854], [-1.258, 0.725, -3.857], [-2.515, 2.911, -3.855], [-2.514, -1.451, -3.854], [-5.036, -1.454, -2.313], [-1.259, 5.088, -2.313], [-3.777, 0.727, -2.313], [-5.036, 2.907, -2.313], [-1.259, 0.727, -2.313], [-2.518, 2.907, -2.313], [-2.518, -1.454, -2.313], [-3.777, -0.727, -1.799], [-5.036, 1.454, -1.799], [-2.518, 1.454, -1.799], [-3.777, 3.634, -1.799], [-5.036, -2.907, -1.799], [-1.259, 3.634, -1.799], [-1.259, -0.727, -1.799], [-3.777, -0.727, -0.257], [-5.036, 1.454, -0.257], [-2.518, 1.454, -0.257], [-3.777, 3.634, -0.257], [-5.036, -2.907, -0.257], [-1.259, 3.634, -0.257], [-1.259, -0.727, -0.257], [-2.518, 0.0, 0.257], [-3.777, 2.18, 0.257], [-1.259, 2.18, 0.257], [-2.518, 4.361, 0.257], [-3.777, -2.18, 0.257], [-5.036, 0.0, 0.257], [-1.259, 6.541, 0.257], [-2.518, 0.0, 1.799], [-3.777, 2.18, 1.799], [-1.259, 2.18, 1.799], [-2.518, 4.361, 1.799], [-3.777, -2.18, 1.799], [-5.036, 0.0, 1.799], [-1.259, 6.541, 1.799], [-1.259, 0.727, 2.313], [-2.518, 2.907, 2.313], [-5.036, -1.454, 2.313], [-1.259, 5.088, 2.313], [-2.518, -1.454, 2.313], [-3.777, 0.727, 2.313], [-5.036, 2.907, 2.313], [-1.249, 0.725, 3.857], [-2.511, 2.908, 3.853], [-5.032, -1.455, 3.852], [-1.252, 5.086, 3.855], [-2.514, -1.45, 3.854], [-3.773, 0.723, 3.855], [-5.027, 2.907, 3.853], [-3.775, -0.731, 4.369], [-5.029, 1.456, 4.368], [-5.025, -2.907, 4.367], [-2.514, 1.454, 4.366], [-1.252, -0.732, 4.37], [-1.254, 3.633, 4.369], [-3.769, 3.637, 4.367], [-3.775, -0.724, 5.909], [-5.025, 1.453, 5.91], [-2.511, 1.451, 5.911], [-5.026, -2.912, 5.913], [-1.253, 3.636, 5.911], [-1.251, -0.733, 5.917], [-3.764, 3.635, 5.917], [-5.034, 0.003, 6.418], [-1.256, 2.184, 6.417], [-2.513, -0.007, 6.422], [-6.282, 2.171, 6.43], [-3.76, -2.178, 6.423], [-3.77, 2.187, 6.426], [-2.506, 4.356, 6.441], [-5.014, -0.01, 7.94], [-2.501, 0.016, 7.948], [-1.235, 2.166, 7.944], [-0.007, 0.003, 7.958], [-3.778, -2.174, 7.959], [-3.774, 2.164, 7.965], [-2.498, 4.357, 7.989], [-1.248, 0.728, 8.437], [-5.025, -1.459, 8.442], [-3.768, 0.72, 8.46], [-1.227, 5.076, 8.514], [-5.065, 2.919, 8.506], [-2.489, -1.439, 8.518], [-2.515, 2.884, 8.522], [-4.301, -3.297, 10.582], [-2.24, -1.318, 10.587], [-2.767, 2.611, 10.646], [-5.808, 0.55, 10.684], [-1.477, 0.764, 11.375], [-4.292, -1.176, 11.389], [-4.593, 1.96, 12.047], [-2.286, 4.181, 12.157], [-4.89, -2.862, 12.983], [-2.475, -0.712, 12.999], [-2.548, 2.052, 13.062], [-5.191, -0.046, 13.084], [-4.064, 3.733, 13.967], [-1.589, 5.987, 13.952], [-0.9, 2.663, 14.639], [-3.451, 0.503, 14.637], [-2.003, -1.175, 15.53], [-4.508, -3.369, 15.526], [-3.018, 2.568, 15.605], [-5.574, 0.395, 15.585], [-4.121, -1.272, 16.464], [-1.596, 0.892, 16.523], [-2.244, 4.168, 17.171], [-4.705, 1.981, 17.159], [-2.478, -0.701, 18.086], [-4.89, -2.878, 18.036], [-2.616, 2.097, 18.174], [-5.142, -0.093, 18.108], [-4.093, 3.786, 19.089], [-1.588, 5.922, 18.91], [-0.796, 2.643, 19.719], [-3.474, 0.529, 19.777]]}, "structure_relaxed_in_r2scan": {"lattice_angstrom": [[-1.259, 6.541, 0.0], [-5.035, -4.361, 0.0], [-2.22, -3.104, 35.166]], "species": ["Ni", "Ni", "Ni", "Ni", "Si", "Ni", "Si", "Si", "Si", "Ni", "Ni", "Ni", "N", "N", "N", "N", "N", "N", "N", "C", "C", "C", "C", "C", "C", "C", "C", "C", "C", "C", "C", "C", "C", "C", "C", "C", "C", "C", "C", "C", "C", "C", "C", "C", "C", "C", "C", "C", "C", "C", "C", "C", "C", "C", "C", "C", "C", "C", "C", "C", "C", "C", "C", "C", "C", "C", "C", "C", "C", "C", "C", "C", "C", "C", "C", "C", "C", "C", "C", "C", "C", "C", "C", "C", "C", "C", "C", "C", "C", "C", "C", "C", "C", "C", "C", "C", "C", "C", "C", "C", "C", "C", "C", "C", "C", "C", "C", "C", "C", "C", "C", "C", "C", "C", "C", "C", "C", "C", "C", "C", "C", "C", "C", "C", "C", "C", "C", "C", "C", "C", "C", "N", "N", "N", "N", "N", "N", "N", "Ni", "Ni", "Ni", "Ni", "Si", "Si", "Si", "Si", "Ni", "Ni", "Ni", "Ni", "Si", "Si", "Si", "Si", "Ni", "Ni", "Ni", "Ni", "Si", "Si", "Si", "Si", "Ni", "Ni", "Ni", "Ni", "Si", "Si", "Si", "Si"], "cartesian_positions_angstrom": [[-2.455, -0.402, -14.425], [-4.653, -2.394, -14.299], [-3.421, 3.455, -14.25], [-5.706, 1.476, -14.239], [-4.616, -0.412, -13.094], [-3.251, 1.348, -12.765], [-1.113, 0.338, -12.713], [-4.964, 2.993, -12.373], [-2.439, 3.413, -12.104], [-2.627, -1.392, -12.264], [-1.049, 5.201, -11.896], [-5.513, -2.054, -11.91], [-2.522, -1.456, -8.475], [-1.256, 5.092, -8.474], [-5.042, -1.465, -8.48], [-3.773, 0.734, -8.476], [-2.516, 2.907, -8.471], [-5.029, 2.908, -8.466], [-1.259, 0.721, -8.471], [-1.265, -0.731, -7.969], [-3.782, -0.724, -7.975], [-1.256, 3.632, -7.969], [-3.772, 3.636, -7.972], [-5.029, 1.456, -7.966], [-2.512, 1.452, -7.969], [-5.034, -2.916, -7.97], [-1.257, -0.723, -6.425], [-3.776, -0.728, -6.424], [-1.256, 3.634, -6.423], [-5.035, 1.456, -6.422], [-3.777, 3.635, -6.426], [-2.516, 1.455, -6.424], [-5.034, -2.907, -6.424], [-1.258, 6.541, -5.915], [-2.516, 0.002, -5.918], [-2.515, 4.364, -5.916], [-3.772, 2.181, -5.917], [-3.775, -2.18, -5.915], [-1.258, 2.178, -5.914], [-5.034, 0.003, -5.916], [-6.297, 2.179, -4.373], [-3.777, 2.181, -4.372], [-2.517, 4.36, -4.372], [-3.776, -2.18, -4.373], [-1.26, 2.178, -4.37], [-2.518, -0.001, -4.371], [-5.037, -0.0, -4.374], [-5.036, -1.453, -3.859], [-1.259, 5.086, -3.859], [-3.779, 0.726, -3.861], [-5.037, 2.906, -3.858], [-1.257, 0.726, -3.857], [-2.517, 2.907, -3.858], [-2.516, -1.456, -3.857], [-5.036, -1.454, -2.313], [-1.259, 5.088, -2.313], [-3.777, 0.727, -2.313], [-5.036, 2.907, -2.313], [-1.259, 0.727, -2.313], [-2.518, 2.907, -2.313], [-2.518, -1.454, -2.313], [-3.777, -0.727, -1.799], [-5.036, 1.454, -1.799], [-2.518, 1.454, -1.799], [-3.777, 3.634, -1.799], [-5.036, -2.907, -1.799], [-1.259, 3.634, -1.799], [-1.259, -0.727, -1.799], [-3.777, -0.727, -0.257], [-5.036, 1.454, -0.257], [-2.518, 1.454, -0.257], [-3.777, 3.634, -0.257], [-5.036, -2.907, -0.257], [-1.259, 3.634, -0.257], [-1.259, -0.727, -0.257], [-2.518, 0.0, 0.257], [-3.777, 2.18, 0.257], [-1.259, 2.18, 0.257], [-2.518, 4.361, 0.257], [-3.777, -2.18, 0.257], [-5.036, 0.0, 0.257], [-1.259, 6.541, 0.257], [-2.518, 0.0, 1.799], [-3.777, 2.18, 1.799], [-1.259, 2.18, 1.799], [-2.518, 4.361, 1.799], [-3.777, -2.18, 1.799], [-5.036, 0.0, 1.799], [-1.259, 6.541, 1.799], [-1.259, 0.727, 2.313], [-2.518, 2.907, 2.313], [-5.036, -1.454, 2.313], [-1.259, 5.088, 2.313], [-2.518, -1.454, 2.313], [-3.777, 0.727, 2.313], [-5.036, 2.907, 2.313], [-1.26, 0.727, 3.856], [-2.518, 2.908, 3.857], [-5.038, -1.453, 3.852], [-1.26, 5.086, 3.855], [-2.521, -1.456, 3.857], [-3.779, 0.727, 3.856], [-5.036, 2.907, 3.856], [-3.78, -0.729, 4.368], [-5.037, 1.454, 4.368], [-5.036, -2.906, 4.368], [-2.518, 1.453, 4.37], [-1.26, -0.729, 4.37], [-1.258, 3.634, 4.369], [-3.777, 3.632, 4.369], [-3.775, -0.728, 5.909], [-5.039, 1.454, 5.908], [-2.519, 1.454, 5.914], [-5.035, -2.904, 5.913], [-1.261, 3.634, 5.91], [-1.259, -0.73, 5.918], [-3.778, 3.634, 5.914], [-5.036, 0.001, 6.416], [-1.263, 2.185, 6.42], [-2.519, -0.005, 6.424], [-6.291, 2.18, 6.42], [-3.77, -2.179, 6.43], [-3.782, 2.184, 6.428], [-2.519, 4.355, 6.436], [-5.028, -0.007, 7.949], [-2.511, 0.016, 7.962], [-1.25, 2.176, 7.953], [-0.015, 0.006, 7.955], [-3.79, -2.174, 7.972], [-3.788, 2.164, 7.973], [-2.513, 4.355, 7.987], [-1.257, 0.733, 8.425], [-5.034, -1.454, 8.432], [-3.779, 0.722, 8.448], [-1.247, 5.078, 8.478], [-5.064, 2.917, 8.499], [-2.501, -1.444, 8.532], [-2.526, 2.886, 8.511], [-4.346, -3.245, 10.864], [-2.276, -1.379, 10.848], [-2.74, 2.63, 10.92], [-5.922, 0.588, 11.024], [-1.511, 0.712, 11.566], [-4.377, -1.103, 11.572], [-4.575, 1.948, 12.208], [-2.334, 4.15, 12.459], [-4.94, -2.85, 13.279], [-2.498, -0.707, 13.297], [-2.59, 1.985, 13.353], [-5.157, -0.047, 13.399], [-4.101, 3.719, 14.243], [-1.597, 5.991, 14.211], [-0.928, 2.677, 14.913], [-3.462, 0.503, 14.956], [-2.0, -1.186, 15.842], [-4.518, -3.381, 15.836], [-3.046, 2.59, 15.924], [-5.607, 0.405, 15.898], [-4.132, -1.278, 16.754], [-1.614, 0.89, 16.807], [-2.262, 4.156, 17.496], [-4.723, 1.978, 17.462], [-2.494, -0.701, 18.39], [-4.928, -2.87, 18.325], [-2.641, 2.085, 18.468], [-5.141, -0.091, 18.414], [-4.133, 3.808, 19.443], [-1.585, 5.897, 19.229], [-0.802, 2.669, 20.055], [-3.464, 0.528, 20.154]]}}], "notes_on_the_results": {"notes": ["the relaxation of cell 1 stopped before it had settled, so those values aren't a fully relaxed interface's", "the search could add or remove atoms at the chemical potentials given, as if from a reservoir, and the interface energy includes what that gained; had the two crystals been their only source, with pure elements left over, the same cells would give 5.61 J/m², or less if those elements reacted in turn"]}, "run_times": ["structure search with the learned potential PET-MAD (170 atoms): 1,198 s on 16 vCPUs (AMD EPYC).", "r²SCAN relaxation in our DFT code (170 atoms): 250 s on 16 vCPUs (AMD EPYC).", "r²SCAN single point in our DFT code (170 atoms): 1,294 s on 16 vCPUs (Intel Xeon)."]}